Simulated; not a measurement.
{"formula": "Sc2PtCu2", "space_group": "Immm", "property": "electric field gradients and quadrupole couplings", "method": {"name": "r²SCAN", "program": "dft", "known_error": "These runs use's own PAW data, which differ from the ground state's."}, "notes": ["The gradients are for atoms at rest. Vzz is the tensor's principal value of largest size. A coupling is the size of eQVzz/h, for the isotope's tabulated quadrupole moment Q (Stone, IAEA, INDC(NDS)-0833, 2021).", "Spin–orbit coupling is left out, which can move the gradients at and beside Pt. In our tests it moved some heavy elements' by next to nothing, and Bi's in Bi₂Se₃ by over half.", "We haven't compared a gradient at Pt with measurement, so the known error doesn't cover it."], "caution": "Some of these results are doubtful; see the notes after them.", "values": {"sites": {"Sc": {"Vzz_1e21_V_per_m2": 1.84, "asymmetry": 0.04, "isotope": "45Sc", "quadrupole_coupling_size_MHz": 9.78, "highest_NQR_line_MHz": 2.09}, "Pt": {"Vzz_1e21_V_per_m2": 25.1, "asymmetry": 0.82, "Vzz_axis": "along c"}, "Cu": {"Vzz_1e21_V_per_m2": 9.06, "asymmetry": 0.31, "isotope": "63Cu", "quadrupole_coupling_size_MHz": 48.2, "highest_NQR_line_MHz": 24.5}}}, "structure": {"cell": {"a": 3.925, "b": 5.778, "c": 7.266}, "sites": [["Sc", "4i", 0, 0, 0.2792], ["Pt", "2b", 0, 0.5, 0.5], ["Cu", "4g", 0, 0.2988, 0]], "relaxed_in": "r²SCAN", "starting_structure": "a calculated one from the Alexandria database"}, "ground_state": {"method": "r²SCAN", "program": "dft", "energy_above_hull_meV_per_atom": 93, "magnetic_order": "none"}, "notes_on_the_results": {"notes": ["By Löwdin's projections in the DFT code, Pt's d orbitals hold 9.09 electrons, and dxy + dx²−y² − (dxz + dyz)/2 − dz² is −0.02, with z along the axis of Vzz. These counts move charge from anions to cations, so they compare only between sites with like neighbours, and to about 0.03 electron. A positive imbalance makes Vzz more positive, but uneven p orbitals, which aren't counted, often outweigh it.", "The gradient at Pt is what is left of large parts that cancel.", "At Sc and Cu, a coarser mesh of k-points may change the gradient by up to a quarter, or by 0.04 × 10²¹ V/m² where it is small.", "Where the asymmetry is near 1, Vzz's sign and axis say little."]}, "run_times": {"this_property": ["r²SCAN single point with electric field gradients (5 atoms, 5,184 k-points): 1.8 min on 4 vCPUs (Intel Xeon).", "r²SCAN single point with electric field gradients on a coarser k-mesh as a check (5 atoms, 2,304 k-points): 22 s on 4 vCPUs (Intel Xeon).", "r²SCAN single point (5 atoms, 1,215 k-points): 34 s on 4 vCPUs (Intel Xeon).", "Together these used 11 vCPU-minutes."]}}